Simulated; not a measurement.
{"formula": "InGa7O12", "space_group": "P-1", "property": "Seebeck coefficient against doping and temperature", "of": {"carriers": "holes"}, "method": {"name": "Boltzmann equation at a constant relaxation time, on r²SCAN's bands with spin–orbit coupling", "program": "The DFT code and BoltzTraP2 26.3.1", "known_error": "In our only tests with gaps over 1 eV in r²SCAN, on three oxides and TiCoSb, whose gaps reach 2.2 eV, it fell short of all 14 measured coefficients, typically by a third. Our checks add no k-points between the lines that a note describes, so a value can occasionally be off by several times what they show, above all where many bands cross near an edge, as in a supercell."}, "notes": ["Each mass is that of one parabolic band with as many holes and the same conductivity or Seebeck coefficient.", "The values without an axis are for grains of all orientations side by side. In so low a symmetry the axes are the conductivity's principal ones, which are found anew at each doping and temperature.", "While one sign of carrier conducts, the coefficient depends on how the relaxation time changes with energy, and not on its length. The second set of values has scattering in proportion to the density of states, which in doped crystals missed measurements by more, nearly always falling short, and sometimes had the wrong sign.", "Doping only moves the Fermi level in the static crystal's bands, which is crude at 10²¹ per cm³. Phonon drag and polarons are left out, and whether the crystal can be so doped or so heated isn't calculated.", "The remaining notes are on the crystal's structure and ground state.", "The gap in r²SCAN is typically 20 to 30% too narrow, by our tests."], "caution": "Some of these results are doubtful; see the notes after them.", "values": {"net_doping_per_cm3": [1e+18, 1e+19, 1e+20, 1e+21], "seebeck_coefficient_microvolt_per_K": {"300 K": [746, 548, 351, 161], "600 K": [809, 611, 413, 215], "900 K": [839, 640, 442, 243]}, "seebeck_coefficient_with_scattering_by_density_of_states_microvolt_per_K": {"300 K": [704, 506, 310, 138], "600 K": [800, 602, 404, 213], "900 K": [835, 637, 438, 241]}, "seebeck_coefficient_by_axis_microvolt_per_K": {"best conducting": {"300 K": [730, 532, 335, 145], "600 K": [799, 600, 402, 206], "900 K": [830, 632, 433, 235]}, "second": {"300 K": [794, 596, 398, 203], "600 K": [836, 638, 439, 237], "900 K": [852, 654, 455, 254]}, "third": {"300 K": [771, 573, 374, 170], "600 K": [809, 610, 412, 211], "900 K": [852, 654, 456, 259]}}, "conductivity_over_relaxation_time_1e18_per_ohm_m_s": {"300 K": [0.0059, 0.059, 0.58, 5.0], "600 K": [0.0041, 0.041, 0.4, 3.8], "900 K": [0.0033, 0.033, 0.33, 3.1]}, "conductivity_over_relaxation_time_by_axis_1e18_per_ohm_m_s": {"best conducting": {"300 K": [0.013, 0.13, 1.2, 10], "600 K": [0.0078, 0.078, 0.77, 7.0], "900 K": [0.006, 0.06, 0.6, 5.6]}, "second": {"300 K": [0.0033, 0.033, 0.33, 3.3], "600 K": [0.0031, 0.031, 0.31, 3.1], "900 K": [0.0028, 0.028, 0.28, 2.7]}, "third": {"300 K": [0.0017, 0.017, 0.17, 1.7], "600 K": [0.0013, 0.013, 0.13, 1.2], "900 K": [0.001, 0.01, 0.1, 0.99]}}, "fermi_level_below_the_valence_band_top_eV": {"300 K": [-0.17, -0.11, -0.05, 0.02], "600 K": [-0.39, -0.27, -0.15, -0.03], "900 K": [-0.63, -0.45, -0.27, -0.08]}, "conductivity_mass_in_electron_masses": {"300 K": [4.8, 4.8, 4.8, 5.6], "600 K": [6.9, 6.9, 7.0, 7.5], "900 K": [8.6, 8.6, 8.7, 9.1]}, "seebeck_mass_in_electron_masses": {"300 K": [7.1, 7.1, 7.1, 6.8], "600 K": [5.8, 5.8, 5.7, 5.5], "900 K": [4.8, 4.8, 4.8, 4.6]}, "highest_power_factor_over_relaxation_time_1e10_W_per_m_K2_s": {"300 K": 13, "600 K": 17, "900 K": 18}, "doping_at_that_power_factor_per_cm3": {"300 K": 8e+20, "600 K": 1e+21, "900 K": 1e+21}, "seebeck_coefficient_at_that_power_factor_microvolt_per_K": {"300 K": 179, "600 K": 215, "900 K": 243}, "gap_of_these_bands_eV": 2.79}, "structure": {"cell": {"a": 7.648, "b": 7.747, "c": 8.508, "alpha": 72.23, "beta": 75.52, "gamma": 67.08}, "sites": [["In", "2i", 0.0227, 0.2895, 0.2882], ["Ga", "2i", 0.0923, 0.0959, 0.7071], ["Ga", "2i", 0.1645, 0.6662, 0.0469], ["Ga", "2i", 0.2274, 0.4593, 0.4589], ["Ga", "2i", 0.2801, 0.0402, 0.0355], ["Ga", "2i", 0.3498, 0.8414, 0.4509], ["Ga", "2i", 0.4175, 0.4071, 0.7948], ["Ga", "2i", 0.4774, 0.2107, 0.2099], ["O", "2i", 0.0352, 0.3173, 0.536], ["O", "2i", 0.0561, 0.2724, 0.0384], ["O", "2i", 0.1259, 0.8711, 0.1334], ["O", "2i", 0.1369, 0.8988, 0.6093], ["O", "2i", 0.2163, 0.4606, 0.6877], ["O", "2i", 0.2259, 0.4456, 0.2201], ["O", "2i", 0.3023, 0.0197, 0.8104], ["O", "2i", 0.3021, 0.0537, 0.2687], ["O", "2i", 0.3708, 0.6182, 0.8786], ["O", "2i", 0.3724, 0.6361, 0.3702], ["O", "2i", 0.4452, 0.2248, 0.4411], ["O", "2i", 0.4649, 0.1912, 0.973]], "relaxed_in": "r²SCAN", "starting_structure": "an ordered model of a disordered alloy, made by putting other elements into a structure from the Materials Project or the Crystallography Open Database and relaxing it with the learned potential PET-OMat"}, "ground_state": {"method": "r²SCAN", "program": "dft", "energy_above_hull_meV_per_atom": 7, "magnetic_order": "none"}, "notes_on_the_results": {"notes": ["The bands have a gap of 2.79 eV, against a gap of 2.79 eV without spin–orbit coupling.", "Within 0.3 eV of their top, the valence bands have maxima at the zone-boundary point k = (0, 0.5, 0.5) (one valley), at the zone-boundary point k = (0, 0.5, 0.5) (one valley, 0.03 eV lower), at the zone-boundary point k = (0, 0.5, 0.5) (one valley, 0.14 eV lower), at Γ (one valley, 0.23 eV lower) and further off at other points. Here k is in the reciprocal axes of the conventional cell. Valleys with a barrier of under 15 meV between them count as one. Where two bands cross, the interpolation can make the crossing look like a valley.", "The sums count the calculated bands' states within 1.2 eV of the band edges, with BoltzTraP2's limit on the Fermi function's argument (fd._FD_XMAX) set to 60. For the second set, our script finds the mean squared velocity at each energy in bins of 0.005 meV, on up to eight randomly shifted k-meshes.", "BoltzTraP2 interpolated the bands from 955 k-points that symmetry leaves distinct, and misses further points near the edges by about 1 meV. The crystal's lattice planes lie up to 8.0 Å apart, so each k-point near a band edge was put on a line of 16 across the zone, at right angles to those planes. As a check, the sums were repeated with lines of half as many, and with a Fourier series that is smoother from one line to the next, each time with other random shifts. That changes the given tables of Seebeck coefficients and conductivities by 2% or less, with a coefficient's size taken as at least 86 μV/K and at most 500.", "The highest power factor is sought among the dopings of 10¹⁷ to 10²¹ per cm³ that give the coefficient the carriers' own sign, and leave the Fermi level within 0.5 eV of the gap. At 600 and 900 K it is still rising at one of those limits."]}, "run_times": {"this_property": ["r²SCAN+SOC single point with band energies, 10 runs (40 atoms, 3×3×3 k-mesh): from 82 s (bands at 51 k-points) to 3.3 min (bands at 112 k-points) on 16 vCPUs, summing to 24 min.", "BoltzTraP2, band interpolation and Boltzmann transport, 3 runs (40 atoms, 22 bands): from 30 s (627 irreducible k-points) to 33 s (955 irreducible k-points) on 4 vCPUs (AMD EPYC), summing to 94 s.", "BoltzTraP2, band interpolation and search for valleys (40 atoms, 22 bands, 287 irreducible k-points): 4 s on 4 vCPUs (AMD EPYC).", "Together these used 6.6 vCPU-hours."]}}